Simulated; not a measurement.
{"formula": "Co2RhIr", "space_group": "P4mm", "property": "plasma frequency and Fermi velocity", "method": {"name": "r²SCAN", "program": "The DFT code and BoltzTraP2 26.3.1", "known_error": "In our tests on 28 metals, its plasma frequencies missed the measured ones by 13% in the median and were mostly too high, most of all in the magnets Fe and FeSn, at 1.7 and 2.6 times the measured."}, "notes": ["BoltzTraP2 interpolated the bands from 507 irreducible k-points. The sums over the Fermi surface are at 300 K, without spin–orbit coupling. The plasma frequency is Drude's, unscreened. All electrons are taken to have one mean free path λ, which isn't calculated. Correlations that make electrons heavier are left out.", "These are the figures of the magnetic order that is given, and can change much with that order.", "The remaining notes are on the crystal's structure and ground state.", "r²SCAN puts the magnetic metals Cr, Fe and Co too low in energy beside many of their compounds, so one that has been made can seem unstable, most of all where that element is among its competing phases.", "r²SCAN can give a metal moments that are too large, or that the real one lacks, and can choose the wrong order."], "structure": {"cell": {"a": 2.7, "c": 6.9}, "sites": [["Co", "1a", 0, 0, 0], ["Co", "1b", 0.5, 0.5, 0.2138], ["Rh", "1a", 0, 0, 0.4684], ["Ir", "1b", 0.5, 0.5, 0.7446]], "relaxed_in": "r²SCAN", "starting_structure": "a calculated one from the Alexandria database"}, "values": {"plasma_frequency_eV": 5.45, "rms_fermi_velocity_1e5_m_per_s": 3.57, "resistivity_times_mean_free_path_1e-16_ohm_m2": 6.63, "lowest_plasma_frequency_eV": 3.12, "highest_plasma_frequency_eV": 6.3, "resistivity_times_mean_free_path_along_best_axis_1e-16_ohm_m2": 4.95, "resistivity_times_mean_free_path_along_worst_axis_1e-16_ohm_m2": 20.5}, "ground_state": {"method": "r²SCAN", "program": "dft", "energy_above_hull_meV_per_atom": 66, "magnetic_order": "antiferromagnetic"}, "notes_on_the_results": {"notes": ["The plasma frequency is 6.30 eV in the ab plane and 3.12 along c, with a root mean square of 5.45. On their own k-mesh, these sums have 1.12 states per eV and atom at the Fermi level.", "The resistivity times λ is 4.95 × 10⁻¹⁶ Ω m² in the ab plane and 20.5 along c, with a harmonic mean of 6.63.", "The remaining notes are on the crystal's structure and ground state.", "Another structure of this formula, one built by analogy with a form of Mn₂RhIr, in space group Fm-3m, lies 11 meV per atom below the crystal."]}, "run_times": {"this_property": ["r²SCAN single point with band energies, 5 runs (8 atoms, 2,028 k-points, spin-polarised): from 42 s (bands at 98 k-points) to 98 s (bands at 507 k-points) on 16 vCPUs (Intel Xeon), summing to 4.7 min.", "BoltzTraP2, band interpolation and Boltzmann transport, 3 runs (8 atoms, 30 bands): from 11 s (98 irreducible k-points) to 13 s (507 irreducible k-points) on 4 vCPUs (AMD EPYC), summing to 36 s.", "Together these used 78 vCPU-minutes."]}}